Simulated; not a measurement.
{"series": "On BaF₂(111), one Ba atom takes one C₂H₅ after another", "what_changes": "their number", "about": "These values are gathered from the members' own records, and the series may have further members that aren't given here. A pair of members is compared in the methods that have both. The methods disagree on it if two put it in opposite orders, each by more than any stated margin, and it's otherwise too close to tell if one is within that margin. Signs are counted likewise. A percentage is null where the mean size is within the margin. Agreement between methods doesn't show that they're right.", "quantities": [{"quantity": "the energy to take up the last ligand from its acid, in eV", "methods_and_checks": ["A model of a step in thermal atomic layer etching. Materials and reagents are varied systematically, so this pair needn't be a known or workable etch. Each value is the energy of its equation's right side less the left, so a large positive one is a very unfavourable step. What isn't in square brackets is a gas. Each gas is the one written molecule, though some would condense or form dimers, as those of Al and Ga do strongly. Plane-wave PAW DFT, with no zero-point terms. Learned potentials proposed the structures, r²SCAN+rVV10 converged them, and any other method is a single point on those. RPBE has no dispersion term, so can put a state that dispersion binds, as it does a large adsorbed molecule, far too high. This sort missed our check against the temperatures at which chlorosilanes and TiCl₄ begin to etch fluoride powders, which tests only an order. Over 17 cases, the energy of an atom's whole removal from one flat face in r²SCAN+rVV10 put 28 of 38 like pairs (74%) in the measured order, where the mark was 75% and chance gives 50%. Those cases rest on seven slabs, and no other ligand or sort of surface was tested. With two or more ligands on the atom, one search alone can miss a far lower form. "], "members": [{"member": "1", "note": "[surface] + C₂H₆ → [Ba with 1 C₂H₅] + HF.", "r²SCAN+rVV10": 3.26, "HSE06-D3(BJ)": 3.1, "rev-vdW-DF2": 3.22, "RPBE": 3.48, "ωB97M-V": 3.19}, {"member": "2", "note": "[Ba with 1 C₂H₅] + C₂H₆ → [Ba with 2 C₂H₅] + HF. With 2 C₂H₅, a form with a ligand on a neighbouring atom may lie lower.", "r²SCAN+rVV10": 3.24, "HSE06-D3(BJ)": 3.09, "rev-vdW-DF2": 3.2, "RPBE": 3.51, "ωB97M-V": 3.17}], "agreement": {"margin": 0.03, "all methods but RPBE": {"on_each_member's_sign": {"agree": 2, "disagree": 0}, "on_each_pair's_order": {"agree": 0, "disagree": 0, "too_close_to_tell": 1}}, "all methods": {"on_each_member's_sign": {"agree": 2, "disagree": 0}, "on_each_pair's_order": {"agree": 0, "disagree": 0, "too_close_to_tell": 1}}, "HSE06-D3(BJ) against r²SCAN+rVV10": {"on_each_member's_sign": {"agree": 2, "disagree": 0}, "on_each_pair's_order": {"agree": 0, "disagree": 0, "too_close_to_tell": 1}, "mean_difference": -0.155, "mean_absolute_difference_as_percent_of_the_mean_size": 4.8, "mean_absolute_difference_in_changes_between_members_as_percent_of_their_mean_size": null}, "rev-vdW-DF2 against r²SCAN+rVV10": {"on_each_member's_sign": {"agree": 2, "disagree": 0}, "on_each_pair's_order": {"agree": 0, "disagree": 0, "too_close_to_tell": 1}, "mean_difference": -0.04, "mean_absolute_difference_as_percent_of_the_mean_size": 1.2, "mean_absolute_difference_in_changes_between_members_as_percent_of_their_mean_size": null}, "ωB97M-V against r²SCAN+rVV10": {"on_each_member's_sign": {"agree": 2, "disagree": 0}, "on_each_pair's_order": {"agree": 0, "disagree": 0, "too_close_to_tell": 1}, "mean_difference": -0.07, "mean_absolute_difference_as_percent_of_the_mean_size": 2.2, "mean_absolute_difference_in_changes_between_members_as_percent_of_their_mean_size": null}, "RPBE against r²SCAN+rVV10": {"on_each_member's_sign": {"agree": 2, "disagree": 0}, "on_each_pair's_order": {"agree": 0, "disagree": 0, "too_close_to_tell": 1}, "mean_difference": 0.245, "mean_absolute_difference_as_percent_of_the_mean_size": 7.5, "mean_absolute_difference_in_changes_between_members_as_percent_of_their_mean_size": null}}}, {"quantity": "the energy for the atom to leave with its ligands, in eV", "methods_and_checks": ["A model of a step in thermal atomic layer etching. Materials and reagents are varied systematically, so this pair needn't be a known or workable etch. Each value is the energy of its equation's right side less the left, so a large positive one is a very unfavourable step. What isn't in square brackets is a gas. Each gas is the one written molecule, though some would condense or form dimers, as those of Al and Ga do strongly. Plane-wave PAW DFT, with no zero-point terms. Learned potentials proposed the structures, r²SCAN+rVV10 converged them, and any other method is a single point on those. RPBE has no dispersion term, so can put a state that dispersion binds, as it does a large adsorbed molecule, far too high. This sort missed our check against the temperatures at which chlorosilanes and TiCl₄ begin to etch fluoride powders, which tests only an order. Over 17 cases, the energy of an atom's whole removal from one flat face in r²SCAN+rVV10 put 28 of 38 like pairs (74%) in the measured order, where the mark was 75% and chance gives 50%. Those cases rest on seven slabs, and no other ligand or sort of surface was tested. With two or more ligands on the atom, one search alone can miss a far lower form. "], "members": [{"member": "1", "note": "[Ba with 1 C₂H₅] → [vacancy] + BaF(C₂H₅).", "r²SCAN+rVV10": 5.66, "HSE06-D3(BJ)": 5.6, "rev-vdW-DF2": 5.15, "RPBE": 3.72, "ωB97M-V": 5.92}, {"member": "2", "note": "[Ba with 2 C₂H₅] → [vacancy] + Ba(C₂H₅)₂. With 2 C₂H₅, a form with a ligand on a neighbouring atom may lie lower.", "r²SCAN+rVV10": 5.32, "HSE06-D3(BJ)": 5.34, "rev-vdW-DF2": 4.8, "RPBE": 3.14, "ωB97M-V": 5.67}], "agreement": {"margin": 0.03, "all methods but RPBE": {"on_each_member's_sign": {"agree": 2, "disagree": 0}, "on_each_pair's_order": {"agree": 1, "disagree": 0}}, "all methods": {"on_each_member's_sign": {"agree": 2, "disagree": 0}, "on_each_pair's_order": {"agree": 1, "disagree": 0}}, "HSE06-D3(BJ) against r²SCAN+rVV10": {"on_each_member's_sign": {"agree": 2, "disagree": 0}, "on_each_pair's_order": {"agree": 1, "disagree": 0}, "mean_difference": -0.02, "mean_absolute_difference_as_percent_of_the_mean_size": 0.7, "mean_absolute_difference_in_changes_between_members_as_percent_of_their_mean_size": 23.5}, "rev-vdW-DF2 against r²SCAN+rVV10": {"on_each_member's_sign": {"agree": 2, "disagree": 0}, "on_each_pair's_order": {"agree": 1, "disagree": 0}, "mean_difference": -0.515, "mean_absolute_difference_as_percent_of_the_mean_size": 9.4, "mean_absolute_difference_in_changes_between_members_as_percent_of_their_mean_size": 2.9}, "ωB97M-V against r²SCAN+rVV10": {"on_each_member's_sign": {"agree": 2, "disagree": 0}, "on_each_pair's_order": {"agree": 1, "disagree": 0}, "mean_difference": 0.305, "mean_absolute_difference_as_percent_of_the_mean_size": 5.6, "mean_absolute_difference_in_changes_between_members_as_percent_of_their_mean_size": 26.5}, "RPBE against r²SCAN+rVV10": {"on_each_member's_sign": {"agree": 2, "disagree": 0}, "on_each_pair's_order": {"agree": 1, "disagree": 0}, "mean_difference": -2.06, "mean_absolute_difference_as_percent_of_the_mean_size": 37.5, "mean_absolute_difference_in_changes_between_members_as_percent_of_their_mean_size": 70.6}}}, {"quantity": "the energy of the whole removal from this site, in eV", "methods_and_checks": ["A model of a step in thermal atomic layer etching. Materials and reagents are varied systematically, so this pair needn't be a known or workable etch. Each value is the energy of its equation's right side less the left, so a large positive one is a very unfavourable step. What isn't in square brackets is a gas. Each gas is the one written molecule, though some would condense or form dimers, as those of Al and Ga do strongly. Plane-wave PAW DFT, with no zero-point terms. Learned potentials proposed the structures, r²SCAN+rVV10 converged them, and any other method is a single point on those. RPBE has no dispersion term, so can put a state that dispersion binds, as it does a large adsorbed molecule, far too high. This sort missed our check against the temperatures at which chlorosilanes and TiCl₄ begin to etch fluoride powders, which tests only an order. Over 17 cases, the energy of an atom's whole removal from one flat face in r²SCAN+rVV10 put 28 of 38 like pairs (74%) in the measured order, where the mark was 75% and chance gives 50%. Those cases rest on seven slabs, and no other ligand or sort of surface was tested. With two or more ligands on the atom, one search alone can miss a far lower form. "], "members": [{"member": "1", "note": "[surface] + C₂H₆ → [vacancy] + BaF(C₂H₅) + HF.", "r²SCAN+rVV10": 8.91, "HSE06-D3(BJ)": 8.71, "rev-vdW-DF2": 8.37, "RPBE": 7.2, "ωB97M-V": 9.11}, {"member": "2", "note": "[surface] + 2 C₂H₆ → [vacancy] + Ba(C₂H₅)₂ + 2 HF.", "r²SCAN+rVV10": 11.82, "HSE06-D3(BJ)": 11.53, "rev-vdW-DF2": 11.22, "RPBE": 10.13, "ωB97M-V": 12.03}], "agreement": {"margin": 0.03, "all methods but RPBE": {"on_each_member's_sign": {"agree": 2, "disagree": 0}, "on_each_pair's_order": {"agree": 1, "disagree": 0}}, "all methods": {"on_each_member's_sign": {"agree": 2, "disagree": 0}, "on_each_pair's_order": {"agree": 1, "disagree": 0}}, "HSE06-D3(BJ) against r²SCAN+rVV10": {"on_each_member's_sign": {"agree": 2, "disagree": 0}, "on_each_pair's_order": {"agree": 1, "disagree": 0}, "mean_difference": -0.245, "mean_absolute_difference_as_percent_of_the_mean_size": 2.4, "mean_absolute_difference_in_changes_between_members_as_percent_of_their_mean_size": 3.1}, "rev-vdW-DF2 against r²SCAN+rVV10": {"on_each_member's_sign": {"agree": 2, "disagree": 0}, "on_each_pair's_order": {"agree": 1, "disagree": 0}, "mean_difference": -0.57, "mean_absolute_difference_as_percent_of_the_mean_size": 5.5, "mean_absolute_difference_in_changes_between_members_as_percent_of_their_mean_size": 2.1}, "ωB97M-V against r²SCAN+rVV10": {"on_each_member's_sign": {"agree": 2, "disagree": 0}, "on_each_pair's_order": {"agree": 1, "disagree": 0}, "mean_difference": 0.205, "mean_absolute_difference_as_percent_of_the_mean_size": 2.0, "mean_absolute_difference_in_changes_between_members_as_percent_of_their_mean_size": 0.3}, "RPBE against r²SCAN+rVV10": {"on_each_member's_sign": {"agree": 2, "disagree": 0}, "on_each_pair's_order": {"agree": 1, "disagree": 0}, "mean_difference": -1.7, "mean_absolute_difference_as_percent_of_the_mean_size": 16.4, "mean_absolute_difference_in_changes_between_members_as_percent_of_their_mean_size": 0.7}}}, {"quantity": "the energy of the whole removal from the bulk crystal, in eV", "methods_and_checks": ["A model of a step in thermal atomic layer etching. Materials and reagents are varied systematically, so this pair needn't be a known or workable etch. Each value is the energy of its equation's right side less the left, so a large positive one is a very unfavourable step. What isn't in square brackets is a gas. Each gas is the one written molecule, though some would condense or form dimers, as those of Al and Ga do strongly. Plane-wave PAW DFT, with no zero-point terms. Learned potentials proposed the structures, r²SCAN+rVV10 converged them, and any other method is a single point on those. RPBE has no dispersion term, so can put a state that dispersion binds, as it does a large adsorbed molecule, far too high. This sort missed our check against the temperatures at which chlorosilanes and TiCl₄ begin to etch fluoride powders, which tests only an order. Over 17 cases, the energy of an atom's whole removal from one flat face in r²SCAN+rVV10 put 28 of 38 like pairs (74%) in the measured order, where the mark was 75% and chance gives 50%. Those cases rest on seven slabs, and no other ligand or sort of surface was tested. With two or more ligands on the atom, one search alone can miss a far lower form. "], "members": [{"member": "1", "note": "[Ba's share of the crystal] + C₂H₆ → BaF(C₂H₅) + HF.", "r²SCAN+rVV10": 6.97, "HSE06-D3(BJ)": 6.86, "rev-vdW-DF2": 6.56, "RPBE": 5.69, "ωB97M-V": 7.07}, {"member": "2", "note": "[Ba's share of the crystal] + 2 C₂H₆ → Ba(C₂H₅)₂ + 2 HF.", "r²SCAN+rVV10": 9.87, "HSE06-D3(BJ)": 9.69, "rev-vdW-DF2": 9.41, "RPBE": 8.62, "ωB97M-V": 9.99}], "agreement": {"margin": 0.03, "all methods but RPBE": {"on_each_member's_sign": {"agree": 2, "disagree": 0}, "on_each_pair's_order": {"agree": 1, "disagree": 0}}, "all methods": {"on_each_member's_sign": {"agree": 2, "disagree": 0}, "on_each_pair's_order": {"agree": 1, "disagree": 0}}, "HSE06-D3(BJ) against r²SCAN+rVV10": {"on_each_member's_sign": {"agree": 2, "disagree": 0}, "on_each_pair's_order": {"agree": 1, "disagree": 0}, "mean_difference": -0.145, "mean_absolute_difference_as_percent_of_the_mean_size": 1.7, "mean_absolute_difference_in_changes_between_members_as_percent_of_their_mean_size": 2.4}, "rev-vdW-DF2 against r²SCAN+rVV10": {"on_each_member's_sign": {"agree": 2, "disagree": 0}, "on_each_pair's_order": {"agree": 1, "disagree": 0}, "mean_difference": -0.435, "mean_absolute_difference_as_percent_of_the_mean_size": 5.2, "mean_absolute_difference_in_changes_between_members_as_percent_of_their_mean_size": 1.7}, "ωB97M-V against r²SCAN+rVV10": {"on_each_member's_sign": {"agree": 2, "disagree": 0}, "on_each_pair's_order": {"agree": 1, "disagree": 0}, "mean_difference": 0.11, "mean_absolute_difference_as_percent_of_the_mean_size": 1.3, "mean_absolute_difference_in_changes_between_members_as_percent_of_their_mean_size": 0.7}, "RPBE against r²SCAN+rVV10": {"on_each_member's_sign": {"agree": 2, "disagree": 0}, "on_each_pair's_order": {"agree": 1, "disagree": 0}, "mean_difference": -1.26, "mean_absolute_difference_as_percent_of_the_mean_size": 15.0, "mean_absolute_difference_in_changes_between_members_as_percent_of_their_mean_size": 1.0}}}]}